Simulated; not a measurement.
{"formula": "C6H8MnN2O4S", "space_group": "Cmcm", "property": "orbital make-up of the electronic states", "method": {"name": "r²SCAN+rVV10, with Löwdin's projections of the states", "program": "our DFT code", "known_error": "In our tests on 61 crystals, our DFT code and VASP agreed within 0.05 eV on a centre and 1 point on a share nine times in ten, but another choice of orbitals often changes a share by 10 to 60% of itself, and typically moves a centre by 0.1 eV, or by 0.3 for an early metal's d and 0.7 for a metal's p."}, "notes": ["Our DFT code projects the states on free atoms' orbitals, made orthogonal by Löwdin's method, and our own script averages over energy, so counts and shares are approximate.", "A shell's centre is the mean energy of the middle 80% of its filled states, over all its element's atoms, and its marks are the means around their 10% and 90% points. Its count includes its share of the bonds, so a formally empty shell has one too.", "Energies are from the valence-band top, and states are counted down to −12 eV. A shell may have gaps between its marks, so its centre is a mean and needn't be a level. Weight in a distant band can pull a mark far out, and the centre too.", "The shares of the highest filled and the lowest empty state are means over any states that are degenerate with them. Those within 0.3 eV can differ, since a flatter band nearby can outweigh that state.", "The rest of the states lies in shells that aren't named, such as most elements' outer s, or in no orbital, as between the atoms. Most metals' empty p shells aren't projected on, so their neighbours' counts and shares take in part of that weight.", "The remaining notes are on the crystal's structure and ground state.", "Without a U, the gap in r²SCAN+rVV10 of a compound with moments on an open d shell can be several times too narrow.", "r²SCAN+rVV10 can choose the wrong magnetic order, or give one to a crystal that really has none."], "caution": "Some of these results are doubtful; see the notes after them.", "values": {"filled_shells": {"N 2p": {"electrons_per_atom": 4.1, "centre_eV": -6.77, "lower_mark_eV": -9.8, "upper_mark_eV": -2.6}, "H 1s": {"electrons_per_atom": 0.6, "centre_eV": -7.32, "lower_mark_eV": -10.5, "upper_mark_eV": -4.2}, "Mn 3d": {"electrons_per_atom": 5.2, "centre_eV": -2.0, "lower_mark_eV": -4.8, "upper_mark_eV": -0.2}, "C 2p": {"electrons_per_atom": 2.8, "centre_eV": -5.6, "lower_mark_eV": -10.3, "upper_mark_eV": -1.6}, "O 2p": {"electrons_per_atom": 4.9, "centre_eV": -4.99, "lower_mark_eV": -8.8, "upper_mark_eV": -2.5}, "S 3p": {"electrons_per_atom": 1.2, "centre_eV": -8.19, "lower_mark_eV": -8.8, "upper_mark_eV": -5.9}}, "shares_within_0.3_eV_of_the_valence_band_top_percent": {"Mn 3d": 44, "C 2p": 21, "N 2p": 18, "O 2p": 11, "the rest": 5}, "shares_within_0.3_eV_of_the_conduction_band_bottom_percent": {"C 2p": 73, "Mn 3d": 16, "H 1s": 2, "N 2p": 1, "O 2p": 1, "the rest": 7}, "shares_of_the_highest_filled_state_percent": {"C 2p": 35, "Mn 3d": 30, "N 2p": 25, "O 2p": 6, "the rest": 4}, "shares_of_the_lowest_empty_state_percent": {"C 2p": 90, "Mn 3d": 4, "the rest": 5}}, "structure": {"cell": {"a": 6.567, "b": 7.29, "c": 16.529}, "sites": [["N", "8f", 0, 0.2129, 0.1422], ["H", "16h", 0.1259, 0.2936, 0.1472], ["H", "16h", 0.1746, 0.4015, 0.5618], ["Mn", "4c", 0, 0.0282, 0.25], ["C", "8f", 0, 0.109, 0.0692], ["C", "16h", 0.1834, 0.054, 0.0346], ["O", "8f", 0, 0.242, 0.6779], ["O", "8g", 0.1804, 0.5143, 0.25], ["S", "4c", 0, 0.637, 0.25]], "relaxed_in": "r²SCAN+rVV10", "starting_structure": "a measured one from the Crystallography Open Database"}, "ground_state": {"method": "r²SCAN+rVV10", "program": "our DFT code", "energy_above_hull_meV_per_atom": 147, "magnetic_order": "antiferromagnetic"}, "notes_on_the_results": {"notes": ["What a shell has below the lowest energy that is counted, as in the 2s bands of N, O and F, is left out, so its count can be short. That limit may run through a band here, so the marks and centres of H 1s and C 2p may depend on it."]}, "run_times": {"this_property": ["Our DFT code, r²SCAN+rVV10 single point with density of states (88 atoms, 45 k-points, 288-point k-mesh for the density of states, spin-polarised): 7.4 min on 16 vCPUs (AMD EPYC)."]}}